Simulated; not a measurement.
{"formula": "Ni2TaGa", "space_group": "Fm-3m", "property": "Raman spectrum", "method": {"name": "harmonic modes at Γ, from force constants by perturbation theory in r²SCAN", "program": "The DFT code, with our own scripts for the modes and their symmetries", "known_error": "In our tests on 8 metals, half of 23 measured Raman lines were met within 2.1%, but three were 13 to 15% off."}, "notes": ["The lines' areas aren't calculated.", "The k-points can move a metal's low modes far: in our tests a denser mesh raised one by half in one metal, and made a large imaginary one real in another.", "The values leave out spin–orbit coupling.", "The remaining notes are on the crystal's structure and ground state.", "A real form can lie above another if it is made at high pressure or temperature. DFT can also misrank two forms, as r²SCAN puts rutile above anatase, and hcp Co above bcc."], "caution": "Some of these results are doubtful; see the notes after them.", "values": {"lines_allowed_by_symmetry": 1, "strongest_line_cm-1": 143, "strongest_line_percent_of_area": null, "strongest_line_efficiency_1e-9_per_cm_per_sr": null, "total_efficiency_1e-9_per_cm_per_sr": null, "lines": [{"frequency_cm-1": 143, "symmetry": "T2g", "kinetic_energy_and_motion": "Ni 100%"}], "optical_modes_by_where_symmetry_allows_them": {"Raman": "T2g", "infrared": "2T1u"}}, "structure": {"cell": {"a": 5.922}, "sites": [["Ni", "8c", 0.25, 0.25, 0.25], ["Ta", "4a", 0, 0, 0], ["Ga", "4b", 0.5, 0.5, 0.5]], "relaxed_in": "r²SCAN", "starting_structure": "a measured one from the Crystallography Open Database"}, "ground_state": {"method": "r²SCAN", "program": "dft", "energy_above_hull_meV_per_atom": 37, "magnetic_order": "none"}, "notes_on_the_results": {"notes": ["In r²SCAN the crystal has no gap, so any laser would be in resonance.", "A separate calculation of its harmonic spectrum, by frozen waves, found no imaginary mode at its own wavevectors.", "The remaining notes are on the crystal's structure and ground state.", "The crystal lies 37 meV per atom above another structure of this formula, one from Alexandria in space group P6_3/mmc."]}, "run_times": {"this_property": ["r²SCAN DFPT Γ-point phonons with their ground state (4 atoms, 16×16×16 k-mesh): 2.9 min on 16 vCPUs (Intel Xeon)."]}}